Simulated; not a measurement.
{"formula": "CsErZnSe3", "space_group": "Cmcm", "property": "a U for most anions' p and metals' d shells, and the gap", "method": {"name": "ACBN0, starting from the crystal as relaxed in r²SCAN+rVV10", "program": "Octopus 16.4; Quantum ESPRESSO 7.5", "run_in": "PBEsol+U by ACBN0", "as_run": ["Octopus calculated a U, less its J, for each shell below, from its own orbitals and occupations by ACBN0, self-consistently in PBEsol, without spin or spin–orbit coupling and with no atom moved."], "by_quantity": ["band gap: PBEsol with ACBN0's U's"], "in_general": "ACBN0 gives most anions' p shells and most metals' filled or filling d shells a U, from their Hartree–Fock energy, self-consistently in PBEsol without spin–orbit coupling. Its orbitals aren't orthogonalised, which can change gaps by 1 eV. A magnet starts from its ground state's order, and its orbitals' states aren't searched. On 67 crystals, four magnetic, our tests missed measured gaps by 0.5 eV on average, and by up to 2.4. Octopus calculates the U's and the bands, and Quantum ESPRESSO checks the gap with the same U's. Our own scripts read the gaps from them.", "caveats": ["Our PAW files hold the 4f electrons of Er in the core, as those of a trivalent ion, so its 4f moments and levels are left out unless a method treats that shell by name."]}, "notes": ["Octopus calculated a U, less its J, for each shell below, from its own orbitals and occupations by ACBN0, self-consistently in PBEsol, without spin or spin–orbit coupling and with no atom moved.", "The band edges were sought on the k-mesh, and at the ground state's own edges and nearest valleys.", "The 4f electrons of Er are held in the core, so their levels are left out of the gap.", "The pseudopotential of Er was made with PBE."], "values": {"band_gap_by_ACBN0_in_eV": 3.0, "mean_U_of_the_most_electronegative_anion's_p_shell_by_ACBN0_in_eV": 3.8}, "structure": {"cell": {"a": 4.092, "b": 15.799, "c": 10.8}, "sites": [["Cs", "4c", 0, 0.2587, 0.25], ["Er", "4a", 0, 0, 0], ["Zn", "4c", 0, 0.5407, 0.25], ["Se", "4c", 0, 0.946, 0.25], ["Se", "8f", 0, 0.3817, 0.5564]], "relaxed_in": "r²SCAN+rVV10", "starting_structure": "a measured one from the Crystallography Open Database"}, "notes_on_the_results": {"notes": ["Hubbard U: Zn 3d 9.51, Se1 4p 3.84 and Se2 4p 3.79 eV. No other shell gets one. A state counts towards a U by its share on that shell, so the U is smaller, often by half, where the shell's band mixes with another.", "Band gap: those U's give 3.00 eV (Quantum ESPRESSO, which checks it, gives 3.03 eV). It is direct. In plain PBEsol, on the same structure, the gap is 2.08 eV."]}, "run_times": {"this_calculation": ["Octopus, PBEsol ACBN0 self-consistent DFT+U ground state with a second run without U (12 atoms, 16 k-points, 24×48×64 real-space grid): 21 min on 16 vCPUs (Intel Xeon)."]}}